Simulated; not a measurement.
{"formula": "SrCo3(P2O7)2", "space_group": "P2_1/c", "property": "Bader charges", "method": {"name": "r²SCAN+U (U = 2.3 eV on Co), with Bader's analysis of the density", "program": "our DFT code", "known_error": "In our tests on over 100 crystals, our DFT code's and VASP's mean charges of an element differed by 0.01 e in the median, and by about 0.3 e at most, in perchlorates, where our DFT code's match a calculation with all the electrons."}, "notes": ["Sites are numbered by element in the order of the structure's list, and are given only where an element's atoms differ by 0.05 e or more.", "A Bader charge is not an oxidation state: in a salt it's usually smaller, and in an alloy it also counts how the atoms share the space.", "Our own script averages the atoms' charges, and gives any maximum of the density on a bond between two like atoms of a non-metal or metalloid to those atoms.", "The remaining notes are on the crystal's structure and ground state.", "In our tests on oxides, the gap in r²SCAN with a U missed measured ones by 0.5 eV on average, and was about as often too wide as too narrow.", "r²SCAN+U can choose the wrong magnetic order, or give one to a crystal that really has none."], "values": {"mean_charges_e": {"Sr": 1.72, "Co": 1.49, "P": 3.88, "O": -1.55}, "charges_of_unlike_sites_e": {"O1": -1.54, "O2": -1.55, "O3": -1.62, "O4": -1.55, "O5": -1.54, "O6": -1.52, "O7": -1.52}, "mean_basin_volumes_Å3": {"Sr": 17.2, "Co": 9.4, "P": 2.8, "O": 14.2}}, "structure": {"cell": {"a": 7.483, "b": 7.739, "c": 9.539, "beta": 112.11}, "sites": [["Sr", "2a", 0, 0, 0], ["Co", "2b", 0.5, 0, 0], ["Co", "4e", 0.3137, 0.1257, 0.4731], ["P", "4e", 0.1037, 0.0571, 0.7022], ["P", "4e", 0.3889, 0.704, 0.1941], ["O", "4e", 0.098, 0.5164, 0.8051], ["O", "4e", 0.122, 0.1784, 0.5843], ["O", "4e", 0.1832, 0.629, 0.179], ["O", "4e", 0.2295, 0.1161, 0.8642], ["O", "4e", 0.3438, 0.6242, 0.6125], ["O", "4e", 0.4735, 0.5776, 0.1134], ["O", "4e", 0.5003, 0.711, 0.3646]], "relaxed_in": "r²SCAN+U (U = 2.3 eV on Co)", "starting_structure": "a measured one from the Crystallography Open Database"}, "ground_state": {"method": "r²SCAN+U", "program": "our DFT code", "energy_above_hull_meV_per_atom": 0, "magnetic_order": "antiferromagnetic"}, "run_times": {"this_property": ["Our DFT code, r²SCAN+U single point with Bader charges (44 atoms, 80 k-points, spin-polarised): 2.5 min on 16 vCPUs (AMD EPYC)."]}}